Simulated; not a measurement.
{"formula": "Li4Ca(BO3)2", "space_group": "Pnnm", "property": "point defect", "of": {"defect": "Na on Ca's site"}, "method": {"name": "r²SCAN supercell at one k-point, searched from several starting structures in PBEsol, corrected for its size, and set against HSE06's band edges", "program": "VASP 6.6.1, with our DFT code for the band edges and the permittivity, and pydefect 0.10.1 for the correction", "known_error": "Twenty-four acceptors' levels were 0.26 eV from measured ones on average, and mostly too deep, and localised holes were up to 0.8 eV too deep; formation energies were 0.5 eV off for Schottky and Frenkel pairs, nearly all in halides, and a like calculation of neutral oxygen vacancies was 0.8 eV off."}, "notes": ["Charges from +3 to −1 were calculated, in a supercell of 104 atoms whose images lie 10.6 Å apart. There, at one mean-value k-point, away from Γ, VASP relaxed 15 defect structures with PBEsol, and then, with r²SCAN, the best at each charge that the defect held. A relaxation stops, often at its first step in the second functional, once it is predicted to gain under 4 meV more in the first or 8 meV in the second, and that gain is counted. One that runs out of steps may have up to 50 meV left. The size correction (after Kumagai and Oba) uses a static permittivity of 5.6 to 11.6 by axis.", "The remaining notes are on the crystal's structure and ground state.", "The gap in r²SCAN is typically 20 to 30% too narrow, by our tests."], "caution": "Some of these results are doubtful; see the notes after them.", "structure": {"cell": {"a": 8.055, "b": 9.211, "c": 3.464}, "sites": [["Li", "4g", 0.169, 0.4523, 0], ["Li", "4g", 0.4854, 0.8019, 0], ["Ca", "2a", 0, 0, 0], ["B", "4g", 0.2274, 0.7098, 0], ["O", "4g", 0.0711, 0.6499, 0], ["O", "4g", 0.2526, 0.8584, 0], ["O", "4g", 0.3647, 0.6188, 0]], "relaxed_in": "r²SCAN", "starting_structure": "a calculated one from the Materials Project"}, "values": {"host_band_gap_eV": 6.68, "stable_charges": [0, -1], "further_charges_may_be_stable": true, "transition_levels": [{"charges": "0/-1", "above_valence_band_eV": 1.77, "below_conduction_band_eV": 4.91, "kind": "hole localised at the defect"}], "formation_energy_with_fermi_level_at_valence_band_top_eV": {"0": 1.08, "-1": 2.86}, "formation_energy_with_fermi_level_in_mid_gap_eV": -0.48, "growth_for_these_energies": {"favours_the_defect": "most", "chemical_potentials_from_elements_at_0_K_eV": {"Na": -2.12, "Ca": -5.73}, "in_equilibrium_with": ["O₂ gas at 1000 K and 1 bar", "solid Li₃BO₃ from the Materials Project", "solid Na₂Li₂B₂O₅"]}, "unpaired_electrons": {"0": 1, "-1": 0}, "capture_of_a_carrier": {"charge_before": 0, "captures": "electron", "zero_phonon_line_eV": 4.91, "relaxation_energy_eV": 1.5, "mean_phonon_energy_meV": 91, "huang_rhys_factor": 16.5, "classical_barrier_to_nonradiative_capture_eV": 1.94, "emission_peak_if_radiative_eV": 3.41, "emission_width_at_300_K_eV": 0.89}}, "ground_state": {"method": "r²SCAN", "program": "our DFT code", "energy_above_hull_meV_per_atom": 0, "magnetic_order": "none"}, "notes_on_the_results": {"notes": ["Aligned by the mean electrostatic potential, HSE06's valence-band top lies 0.86 eV below r²SCAN's, and its conduction-band bottom 0.32 eV above r²SCAN's, whose gap is 5.50 eV with the supercell's settings. Unless it is said below, a deep level stays put while those edges move, so its depth changes by that edge's shift.", "At the level (0/−1) the hole is localised on a pair of O that were 2.38 Å apart. Its energy is taken from the orbital that it empties, in the distorted cell with that orbital filled, since r²SCAN would spread it out, and moves with the valence-band top from r²SCAN to HSE06. It isn't known whether the defect can turn positive, since no starting structure put a second hole into the first one's distortion.", "At a charge of −1, it has 6 O at 2.37 to 2.44 Å, where Ca had 6 O at 2.32 to 2.42 Å. At a charge of 0 the defect has the localised hole. It is shared by two O, which close from 2.38 to 2.20 Å and hold 62% and 27% of its orbital.", "At a charge of 0 the defect can capture an electron from the conduction-band bottom, which frees 4.91 eV. The atoms then move, by 1.9 amu^½ Å in mass-weighted distance, and give 1.50 eV to phonons, so the emission peaks at 3.41 eV. Of that relaxation, 0.49 eV is the correction for the cell's size, mostly for the ions' polarisation beyond it. The motion and its forces are only those within the cell. By the forces that set off that motion, the phonons' mean energy is 91 meV, and so the Huang–Rhys factor is 17. That makes the band 0.87 eV wide at half its height in the cold, and 0.89 eV at 300 K. The two states' parabolas cross 1.9 eV up, which is the classical barrier to capture without light. Any error in HSE06's gap passes into these energies. Stiff modes rule the phonons' mean energy, so the Huang–Rhys factor is a lower bound. The electron is taken from its band's edge, though by this method it first traps itself in this crystal, by 0.70 eV, which would lower the zero-phonon line by as much. In our tests in GaN, this method's emission peaks were 0.15 to 0.9 eV too low.", "These further numbers aren't settled. A state at a charge of +1 isn't counted, since this method can't put a further, loosely held hole on the same footing as the trapped first one. If it is counted, then by r²SCAN's own states, at +2, +1, 0 and −1, without the trapped one, (+1/−1) lies 0.52 eV above the valence-band top. A carrier in a wide orbital is counted from its band edge there, and moves with it from r²SCAN to HSE06. The energy of so spread a hole depends on the cell. At its one k-point, the perfect crystal's highest filled level lies 0.03 eV below the valence-band top.", "By this method a hole also traps itself in the perfect crystal, by 1.09 eV, so no more than the rest of its depth binds it to the defect.", "O₂ is taken as no richer than at 1000 K and 1 bar, and all else is at 0 K. With the Fermi level less than 3.82 eV below the conduction-band bottom its energy is below zero, so it would form until it had pushed the Fermi level back.", "Only the nearest neighbours are listed, so longer bonds may be left out. HSE06 often makes so wide a gap too narrow, by a few tenths of an eV or, in the widest, by over 2 eV, so levels may lie further from one edge or both than is given, and one just inside the true gap may be missed. The edges' error also passes into the formation energies of charged states, and of those with a shallow or localised carrier."]}, "run_times": {"this_property": ["Our DFT code, r²SCAN single point (26 atoms, 40 k-points): 9 s on 4 vCPUs (Intel Xeon).", "Our DFT code, HSE06 single point with band energies (26 atoms, 24 k-points, bands at 1 k-point): 60 s on 16 vCPUs (Intel Xeon).", "Our DFT code, r²SCAN single point with band energies (26 atoms, 108 k-points, bands at 4 k-points): 11 s on 4 vCPUs (Intel Xeon).", "Our DFT code, r²SCAN DFPT Γ-point phonons, permittivity and Born charges with their ground state (26 atoms, 40 k-points, further k-points of its own for the field's response): 39 s on 16 vCPUs (AMD EPYC).", "pydefect, finite-size charge corrections, 23 runs: 2 to 5 s each on 4 vCPUs, summing to 56 s.", "Its runs, timed or not, include those on the perfect crystal, and any on an element, but not those behind its hull of competing phases."]}}